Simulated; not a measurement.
{"formula": "Co3B7O13Br", "space_group": "F222", "property": "a calculation that gave no result", "of": {"calculation": "a calculation under pressure"}, "method": {"name": "a calculation under pressure, for the crystal as relaxed in r²SCAN+U (U = 2.3 eV on Co)", "program": "The DFT code for the ground state"}, "notes": ["The remaining notes are on the crystal's structure and ground state.", "In our tests on oxides, the gap in r²SCAN with a U missed measured ones by 0.5 eV on average, and was about as often too wide as too narrow.", "r²SCAN+U can choose the wrong magnetic order, or give one to a crystal that really has none.", "With a U, an order of the d orbitals can distort a crystal far more than it really does."], "caution": "The crystal's structure or ground state is in some doubt; see the notes after the results.", "structure": {"cell": {"a": 12.067, "b": 12.085, "c": 12.095}, "sites": [["Co", "8e", 0.2411, 0, 0], ["Co", "8f", 0, 0.2646, 0], ["Co", "8g", 0, 0, 0.242], ["B", "8h", 0.25, 0.25, 0.0002], ["B", "8i", 0.25, 0.5004, 0.25], ["B", "8j", 0.0003, 0.25, 0.25], ["B", "16k", 0.17, 0.1693, 0.33], ["B", "16k", 0.1695, 0.1704, 0.8304], ["O", "4c", 0.25, 0.25, 0.25], ["O", "4d", 0.25, 0.25, 0.75], ["O", "16k", 0.0697, 0.1532, 0.7694], ["O", "16k", 0.0702, 0.2304, 0.3469], ["O", "16k", 0.1528, 0.0695, 0.269], ["O", "16k", 0.1525, 0.2311, 0.9304], ["O", "16k", 0.2304, 0.0702, 0.847], ["O", "16k", 0.2309, 0.1525, 0.4301], ["Br", "4a", 0, 0, 0], ["Br", "4b", 0, 0, 0.5]], "relaxed_in": "r²SCAN+U (U = 2.3 eV on Co)", "starting_structure": "a calculated one from the Materials Cloud three-dimensional crystals database, as copied in the data set Massive Atomic Diversity"}, "ground_state": {"method": "r²SCAN+U", "program": "dft", "energy_above_hull_meV_per_atom": 9, "magnetic_order": "antiferromagnetic"}, "notes_on_the_results": {"notes": ["A strained cell's calculation didn't finish.", "The remaining notes are on the crystal's structure and ground state.", "The crystal's relaxation began in space group F-43c with 48 atoms in the primitive cell, and didn't keep that symmetry.", "The crystal lies 9 meV per atom above another structure of this formula, in space group Pca2_1."]}, "run_times": {"this_calculation": ["r²SCAN+U relaxation in a fixed cell, 4 runs (48 atoms, 5×5×5 k-mesh, spin-polarised): from 9.7 min (4 steps) to 21 min (3 steps) on 16 vCPUs, summing to 62 min.", "r²SCAN+U relaxation in a fixed cell, with its SCF unconverged (48 atoms, 5×5×5 k-mesh, spin-polarised, 21 steps): 2.6 h on 16 vCPUs (AMD EPYC).", "r²SCAN+U relaxation in a fixed cell, unfinished (48 atoms, 5×5×5 k-mesh, spin-polarised): 6.3 h on 32 vCPUs (Intel Xeon).", "Together these used 259 vCPU-hours."]}}